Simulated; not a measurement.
{"formula": "BiScF6", "space_group": "R-3", "property": "Bader charges", "method": {"name": "r²SCAN, with Bader's analysis of the density", "program": "our DFT code", "known_error": "In our tests on over 100 crystals, our DFT code's and VASP's mean charges of an element differed by 0.01 e in the median, and by about 0.3 e at most, in perchlorates, where our DFT code's match a calculation with all the electrons."}, "notes": ["A Bader charge is not an oxidation state: in a salt it's usually smaller, and in an alloy it also counts how the atoms share the space.", "Our own script averages the atoms' charges, and gives any maximum of the density on a bond between two like atoms of a non-metal or metalloid to those atoms.", "The values leave out spin–orbit coupling.", "The remaining notes are on the crystal's structure and ground state.", "Without spin–orbit coupling, the gap in r²SCAN of a compound of Pb, Bi or Po can be far wider than the real one, as it is in PbTe and Bi₂Te₃.", "With spin–orbit coupling a gap in r²SCAN is usually too narrow, so it needn't be nearer the real one than the gap without."], "structure": {"cell": {"a": 5.719, "c": 14.936}, "sites": [["Bi", "3a", 0, 0, 0], ["Sc", "3b", 0, 0, 0.5], ["F", "18f", 0.0215, 0.4123, 0.2451]], "relaxed_in": "r²SCAN", "starting_structure": "a calculated one from the Alexandria database"}, "values": {"mean_charges_e": {"Bi": 2.33, "Sc": 2.27, "F": -0.77}, "mean_basin_volumes_Å3": {"Bi": 17.9, "Sc": 8.2, "F": 17.6}}, "ground_state": {"method": "r²SCAN", "program": "our DFT code", "energy_above_hull_meV_per_atom": 60, "magnetic_order": "none"}, "notes_on_the_results": {"notes": ["The basins leave out 7% of the cell, where the density is under 0.001 electrons per bohr³."]}, "run_times": {"this_property": ["Our DFT code, r²SCAN single point with Bader charges (8 atoms, 320 k-points): 9 s on 4 vCPUs (AMD EPYC)."]}}